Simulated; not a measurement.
{"formula": "La10Sn3Ge3", "space_group": "P-62m", "property": "a calculation that gave no result", "of": {"calculation": "magnetocrystalline anisotropy", "settings": {"functional": "r2SCAN", "self-consistent": false}}, "method": {"name": "magnetocrystalline anisotropy, for the crystal as relaxed in r²SCAN", "program": "dft"}, "notes": ["The remaining notes are on the crystal's structure and ground state.", "r²SCAN can give a metal moments that are too large, or that the real one lacks, and can choose the wrong order."], "caution": "The crystal's structure or ground state is in some doubt; see the notes after the results.", "structure": {"cell": {"a": 9.38, "c": 6.824}, "sites": [["La", "3f", 0.2641, 0, 0], ["La", "3g", 0.7413, 0, 0.5], ["La", "4h", "1/3", "2/3", 0.2739], ["Sn", "3f", 0.6145, 0, 0], ["Ge", "3g", 0.3785, 0, 0.5]], "relaxed_in": "r²SCAN", "starting_structure": "a calculated one from the Alexandria database"}, "ground_state": {"method": "r²SCAN", "program": "dft", "energy_above_hull_meV_per_atom": 54, "magnetic_order": "ferromagnetic", "kind_of_order_is_decided_in_this_method": false}, "notes_on_the_results": {"notes": ["The anisotropy is not settled, since the spins' response to spin–orbit coupling could not be solved.", "The remaining notes are on the crystal's structure and ground state.", "The magnetic order is undecided, since the lowest states are too close to rank with confidence."]}, "run_times": {"this_calculation": ["r²SCAN single point with force-theorem magnetic anisotropy, stopped by an error (16 atoms, 96 k-points, spin-polarised): 3.0 min on 16 vCPUs (AMD EPYC)."]}}